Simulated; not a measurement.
{"title": "HBr splitting its H–Br bond, from starts over Hf and O, on amorphous HfO₂ with 6.7 F per nm²", "sort": "an etchant's dissociation", "process": "chemical etching, by neutral molecules or atoms in a vacuum, with no ions, light or solvent", "equation": "the surface + HBr(g) → Br (on 1 Hf) + H (on 1 O)", "notation": "A star marks an atom that is bound to the rest of the solid, a dot a dangling bond, and (g) one molecule or atom in the gas.", "surface": "amorphous HfO₂ with 6.7 F per nm².", "molecules": ["HBr, hydrogen bromide"], "series": [{"series": "A molecule parts over two of the surface's atoms (the proton's relay: none; the surface: amorphous HfO₂ with 6.7 F per nm²; the atoms to which its halves are drawn: Hf and O)", "what_changes": "the etchant", "here": "HBr"}, {"series": "A molecule parts over two of the surface's atoms (the etchant: HBr; the proton's relay: none; the atoms to which its halves are drawn: a cation and O)", "what_changes": "the surface and its site", "here": "amorphous HfO₂ with 6.7 F per nm²; Hf and O"}], "method": {"slab": "The slab was cut from a glass that the learned potential PET-MAD-S 1.6 quenched from the melt, and that r²SCAN+rVV10 relaxed to zero stress. Its lower part is held, and carries three split water molecules. That potential placed the water, and annealed the slab, and r²SCAN+rVV10 then chose among several forms. The top's F atoms took the places of the hydroxyls from four split water molecules. For this record DFT relaxed all but the 49 held atoms of the slab's 97 (Hf₂₈H₆O₅₅F₈), in a periodic cell of 11.05 by 10.82 Å at 92° (1.19 nm²) that is 25 Å high.", "dft": "Plane-wave PAW DFT, with a cutoff of 570 eV (around which the plane waves fade out), the Γ point alone, Gaussian smearing of 0.01 eV and a dipole correction. Each gas is one molecule in a box, at the same cutoff. Structures were converged on r²SCAN+rVV10's own forces, to 0.03 eV/Å unless a doubt says otherwise, by our optimiser, in which a learned potential only chooses the next point. Each energy is then a single point with a search for lower electronic states, magnetic ones included. The values in HSE06-D3(BJ), rev-vdW-DF2, RPBE and ωB97M-V are such single points on r²SCAN+rVV10's structures, and not those methods' own minima or saddles. RPBE has no dispersion term, so can put a state that dispersion binds, as it does a large adsorbed molecule, far too high.", "search": "Paths were searched with the potential PET-MAD (PET-MAD-S 1.6, learned from r²SCAN without spin), with D3(BJ) added. From 11 choices of reacting atoms it relaxed 105 poses with the bonds half made, tried to climb from 12 of them to saddles, and drove the bonds from 10 other starts, and found 11 paths, repeats included. The choices were of these sorts: over two atoms that aren't bonded; over two bonded atoms. 7 of the lowest paths were then tried in DFT. The record gives one that runs downhill from the gas if there is one, and otherwise the lowest, preferring those without side reactions. A lower path, or another reaction altogether, may exist. Any barrier between the gas and the path's start wasn't searched for in DFT. Beside those counts, a second search from 31 new starts, with another learned potential, offered DFT two further paths. DFT also relaxed an adsorbed form that was built from a like step's. That gave the adsorbed complex.", "zero_point_terms": "They are harmonic, from the vibrations of 11 atoms at and around the reacting bonds, with all the others held.", "warnings": "The optimiser's points go through the program's interface for dynamics, which can warn of a trajectory's energy whenever the search jumps to an unrelated structure. A real change of electronic state at a given structure shows against its single point, and is then listed as a doubt."}, "known_errors": ["This sort of step hasn't been checked against measurements. Where 17 saddles from the same search were set against experiments, mostly for small molecules on silicon and metals, r²SCAN+rVV10's energy from the gas was off by 0.38 eV on average (70% of their mean size), and too low in 16.", "In a random 44 steps with a whole barrier, a harder search from another seed moved that by a mean 0.04 eV (3%), and lowered no highest saddle by over 0.05 eV, but in two it found only a barrier 0.3 or 0.5 eV (5 or 48%) higher. Of eight with a partial or stray path, it lowered one by 1.05 eV (75% of those barriers' mean). Of 11 with no barrier, it gave a saddle in one. ", "Energies are electronic ones, extrapolated to no smearing, with no zero-point, thermal or entropy terms and no spin–orbit coupling. They hold for this slab and coverage, and the slab's size wasn't varied for this case."], "doubts": ["This is one patch of 1.2 nm² of one glass, whose sites differ from each other and from other patches'."], "reacting_bonds": {"mechanism_searched": "The molecule's Br is drawn towards Hf, but may end elsewhere. Its H is drawn towards O, but may end elsewhere.", "site_and_mechanism": "over two bonded atoms", "bonds_to_break": ["Br98–H99"], "pairs_that_the_search_drew_together": ["Hf73–Br98", "O76–H99"]}, "outcome": "No barrier was found along this path. DFT followed it downhill to the reacted state. It starts 0.51 eV below the reactants apart, with the gas's nearest atom 2.6 Å from one of the surface's. That took a rough scan of the bonds' lengths out of a shallow minimum, which rose by no more than 0.01 eV. The gas can also stay whole, as the adsorbed complex, and the barrier from that is unknown. The lowest product found is another form of Br (on 1 Hf) + H (on 1 O).", "values": [{"quantity": "barrier from the path's start to its end", "definition": "No saddle was found, in r²SCAN+rVV10. The other methods didn't test that.", "eV": {"r²SCAN+rVV10": 0.0}}, {"quantity": "adsorption energy", "definition": "The energy of the adsorbed complex less that of the reactants apart. It's negative where the gas binds, before it reacts. Only places near the reacting sites were searched.", "eV": {"r²SCAN+rVV10": -0.65, "HSE06-D3(BJ)": -0.67, "rev-vdW-DF2": -0.5, "RPBE": -0.08, "ωB97M-V": -0.47}, "agreement": "The slab's 4 methods with dispersion agree on the sign, and span 0.20 eV, or 31% of r²SCAN+rVV10's value. RPBE, without dispersion, has the same sign as r²SCAN+rVV10.", "zero_point_term_to_add_eV": {"r²SCAN+rVV10": 0.03}}, {"quantity": "reaction energy", "definition": "The energy of the path's end less that of the reactants apart. It's negative where the step releases energy. The product is the minimum in which this path ends, and may not be the lowest.", "eV": {"r²SCAN+rVV10": -1.15, "HSE06-D3(BJ)": -1.25, "rev-vdW-DF2": -0.9, "RPBE": -0.43, "ωB97M-V": -1.13}, "agreement": "The slab's 4 methods with dispersion agree on the sign, and span 0.35 eV, or 30% of r²SCAN+rVV10's value. RPBE, without dispersion, has the same sign as r²SCAN+rVV10.", "zero_point_term_to_add_eV": {"r²SCAN+rVV10": 0.15}}, {"quantity": "reaction energy to the lowest product found", "definition": "The energy of the same bond's splitting, to the lowest product found, which a separate search for this surface's adsorbed forms had reached, and DFT relaxed again here. No path to that product was calculated. This case's series take this value. In it Hf73 is bonded to O63, O59, O76, F77, O66 and Br98; O75 is bonded to H99, Hf60, Hf79 and Hf64; Br98 is bonded to Hf73; H99 is bonded to O75.", "eV": {"r²SCAN+rVV10": -1.5, "HSE06-D3(BJ)": -1.61, "rev-vdW-DF2": -1.19, "RPBE": -0.67, "ωB97M-V": -1.49}, "agreement": "The slab's 4 methods with dispersion agree on the sign, and span 0.42 eV, or 28% of r²SCAN+rVV10's value. RPBE, without dispersion, has the same sign as r²SCAN+rVV10."}], "states": {"about": "All of these are r²SCAN+rVV10's, unless a key names another method. An atom's number is its place in the cell, and a bonded neighbour is any atom within about 1.3 times the sum of the covalent radii, which at a saddle can be a mere contact. Energies count from the surface before the step, with any arriving gas far away. Stiff vibrations are the harmonic ones above 1300 cm⁻¹, of the atoms around the reacting bonds alone. A slab's gap and edges are those of the whole thin slab at its k-points, surface states and underside included, so they aren't the material's own. Where a molecule has no bound empty level, its LUMO is a state of its box. The dipole is the whole cell's, and is positive where its positive end is on top.", "in_order": [{"state": "the surface before the step", "is": "a minimum", "bonded_neighbours_Å": {"Hf73": "O59 1.94, O63 2.03, O76 2.10, O66 2.18, O67 2.43, F77 2.05", "O76": "Hf69 2.08, Hf73 2.10, Hf60 2.14"}, "bader_charges_e": {"Hf73": 2.7, "O76": -1.35}, "gap_eV": {"r²SCAN+rVV10": 4.34, "HSE06-D3(BJ)": 5.45}, "band_edges_from_the_vacuum_eV": {"r²SCAN+rVV10": {"highest_filled": -7.09, "lowest_empty": -2.74}, "HSE06-D3(BJ)": {"highest_filled": -7.78, "lowest_empty": -2.33}}, "dipole_e_Å": -0.4}, {"state": "the arriving gas", "is": "a molecule of HBr", "lengths_Å": {"Br98–H99": 1.42}, "stiff_vibrations_per_cm": [2637], "bonded_neighbours_Å": {"Br98": "H99 1.42", "H99": "Br98 1.42"}, "bader_charges_e": {"Br98": -0.13, "H99": 0.13}, "homo_lumo_gap_eV": {"r²SCAN+rVV10": 6.8, "HSE06-D3(BJ)": 7.31}}, {"state": "the adsorbed complex", "is": "a minimum off the path, the lowest that was found with the gas whole, which may lie at another site", "energy_eV": -0.65, "lengths_Å": {"Br98–H99": 1.58, "Br98–Hf74": 2.82, "H99–F77": 1.28}, "bonded_neighbours_Å": {"Hf74": "O51 1.96, O66 2.04, O58 2.05, F72 2.19, F82 2.20, F95 2.22, Br98 2.82", "F77": "Hf73 2.04", "Br98": "H99 1.58, Hf74 2.82", "H99": "Br98 1.58"}, "bader_charges_e": {"Hf74": 2.73, "F77": -0.74, "Br98": -0.43, "H99": 0.46, "sum over the atoms from the gas": 0.03}, "gap_eV": {"r²SCAN+rVV10": 4.37, "HSE06-D3(BJ)": 5.47}, "dipole_e_Å": -0.52, "other_bonds_since_the_reactants": "Hf74–Br98 formed, and Hf74–F77 parted"}, {"state": "the path's start", "is": "a minimum", "energy_eV": -0.51, "lengths_Å": {"Br98–H99": 1.43, "Hf73–Br98": 3.16, "O76–H99": 2.6}}, {"state": "the path's end", "is": "a minimum", "energy_eV": -1.15, "lengths_Å": {"Br98–H99": 2.31, "Hf73–Br98": 2.67, "O76–H99": 0.98}, "stiff_vibrations_per_cm": [3432], "bonded_neighbours_Å": {"Hf73": "O63 2.02, O59 2.03, O66 2.05, O76 2.36, F77 2.10, Br98 2.67", "O76": "H99 0.98, Hf69 2.20, Hf60 2.22, Hf73 2.36", "Br98": "Hf73 2.67", "H99": "O76 0.98"}, "bader_charges_e": {"Hf73": 2.68, "O76": -1.36, "Br98": -0.69, "H99": 0.62, "sum over the atoms from the gas": -0.06}, "gap_eV": {"r²SCAN+rVV10": 4.3, "HSE06-D3(BJ)": 5.24}, "dipole_e_Å": -0.69}]}, "structures": {"about": "Positions in Å of the reacting groups and the atoms that hold them, with the vacuum along +z. The minima and saddles are r²SCAN+rVV10's. The slab is periodic in its plane, so two bonded atoms may be printed a cell apart.", "the path's start": "O59 7.00 -0.36 13.56; Hf60 10.73 1.06 13.98; O63 8.80 1.77 14.27; O66 6.42 1.94 15.00; O67 8.17 -2.17 14.93; Hf69 10.42 -2.21 14.77; Hf73 7.79 0.28 15.22; O76 9.82 -0.30 15.35; F77 6.30 0.15 16.68; Br98 9.00 1.86 17.68; H99 10.19 1.10 17.50", "the path's end": "O59 6.97 -0.38 13.67; Hf60 10.73 1.08 13.96; O63 8.78 1.76 14.31; O66 6.37 1.98 15.01; O67 8.28 -2.21 14.92; Hf69 10.45 -2.32 14.74; Hf73 7.68 0.45 15.38; O76 9.91 -0.32 15.47; F77 6.01 0.15 16.63; Br98 8.71 1.29 17.69; H99 10.10 -0.02 16.39"}, "run_times": ["search for the step's paths with the learned potential PET-MAD and D3(BJ) (99 atoms): 667 s on 16 vCPUs (Intel Xeon).", "starts for a second search with the learned potential PET-MAD and D3(BJ) (99 atoms): 457 s on 8 vCPUs (AMD EPYC).", "searches for saddles and their ends with a learned potential, and not DFT (99 atoms): 24 s on one shared H100.", "single points on a second search's paths with the learned potential PET-MAD and D3(BJ) (99 atoms): 150 s on 4 vCPUs (AMD EPYC).", "r²SCAN+rVV10 relaxation, with the learned potential PET-MAD choosing the steps, 8 runs (97 to 99 atoms): 64 to 260 s each on 16 vCPUs (AMD EPYC, AMD EPYC 9755).", "r²SCAN+rVV10 single point, with a search for lower electronic states, 10 runs (97 to 99 atoms): 106 to 232 s each on 16 vCPUs (AMD EPYC, AMD EPYC 9755, Intel Xeon).", "r²SCAN+rVV10 relaxation of a molecule in the DFT code, with the learned potential PET-MAD choosing the steps (2 atoms): 16 s on 8 vCPUs (AMD EPYC).", "r²SCAN+rVV10 single point of a molecule in the DFT code, with a search for lower electronic states (2 atoms): 19 s on 8 vCPUs (AMD EPYC).", "r²SCAN+rVV10 search for saddles and their ends in the DFT code, with the learned potential PET-MAD choosing the steps (99 atoms): 1,108 s on 16 vCPUs (AMD EPYC).", "rev-vdW-DF2 single point, with a search for lower electronic states, 2 runs (97 to 99 atoms): 99 to 111 s each on 16 vCPUs (AMD EPYC 9755, Intel Xeon).", "RPBE single point, with a search for lower electronic states, 2 runs (97 to 99 atoms): 49 to 92 s each on 16 vCPUs (AMD EPYC, AMD EPYC 9755).", "HSE06-D3(BJ) single point, with a search for lower electronic states (99 atoms): 19 s on one H100.", "ωB97M-V single point, with a search for lower electronic states (99 atoms): 44 s on one H100.", "rev-vdW-DF2 single point of a molecule in the DFT code, with a search for lower electronic states (2 atoms): 18 s on 8 vCPUs (AMD EPYC).", "RPBE single point of a molecule in the DFT code, with a search for lower electronic states (2 atoms): 8 s on 8 vCPUs (AMD EPYC).", "HSE06-D3(BJ) single point of a molecule in the DFT code, with a search for lower electronic states (2 atoms): 16 s on 8 vCPUs (AMD EPYC).", "ωB97M-V single point of a molecule in the DFT code, with a search for lower electronic states (2 atoms): 47 s on 8 vCPUs (AMD EPYC).", "HSE06-D3(BJ) single point, with a search for lower electronic states (97 atoms): 19 s on one H200.", "ωB97M-V single point, with a search for lower electronic states (97 atoms): 46 s on one H200.", "rev-vdW-DF2 single points on 2 structures in the DFT code, with a search for lower electronic states (99 atoms): 212 s on 16 vCPUs (AMD EPYC 9755).", "RPBE single points on 2 structures in the DFT code, with a search for lower electronic states (99 atoms): 181 s on 16 vCPUs (AMD EPYC 9755).", "HSE06-D3(BJ) single points on 2 structures in the DFT code, with a search for lower electronic states (99 atoms): 37 s on one H100.", "ωB97M-V single points on 2 structures in the DFT code, with a search for lower electronic states (99 atoms): 97 s on one H100.", "r²SCAN+rVV10 force constants by finite differences in the DFT code, 3 runs (97 to 99 atoms): 500 to 1,044 s each on 16 vCPUs (AMD EPYC, AMD EPYC 9755).", "r²SCAN+rVV10 force constants by finite differences in the DFT code (2 atoms): 28 s on 8 vCPUs (AMD EPYC)."]}